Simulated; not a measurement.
{"film": "amorphous In₂O₃", "guest": "In", "method": "Plane-wave PAW DFT in our DFT code, at Γ, in fixed periodic cells with one added atom of the guest. Many starts were proposed by a learned potential, and r²SCAN found every structure here, with a cutoff of 330 eV, coarse grids and a held total spin. Energies are single points at those structures, with a free spin and the program's search for lower electronic states, in r²SCAN, r²SCAN+rVV10 and PBEsol at 570 eV, and in HSE06 and DD-PBE0 at 510 eV. (The cutoffs are smooth, and the program's warnings quote their upper ends, 10% higher.) Another method may prefer another site, spin or path than r²SCAN's. DD-PBE0 is PBE0 with 1/ε∞ of exact exchange, here 0.23. A full shell with a wide gap was tested for a magnetic state only in r²SCAN. There is no spin–orbit coupling, and no thermal or zero-point term. A cell's highest filled and lowest empty Kohn–Sham levels are given where they lie at the guest, shifted for its images, which can put them outside the gap.", "cells": "The film is modelled by 6 periodic cells, with no surface, which were chosen from 8 for a low energy and a wide gap. First the learned potential PET-MAD-S 1.6 quenched them from the melt at a median rate of about 60 K/ps, with springs to keep hot anions from pairing. r²SCAN, in an earlier build of our DFT code, then aged each by keeping whichever of over 100 local disturbances lowered it, and r²SCAN+rVV10 relaxed it to zero stress. This record uses 1 of them. Cell 2 is left out, as its film partly crystallised during the searches.", "check_against_measurements": "We found no measured energy of solution or charge level to check these against. Ten ions' bonds in silica, two silicate glasses and As₂Se₃ were a mean of 3.7% from those in X-ray absorption, and mostly too long, which missed our mark of 3%. The measured ions have compensating charges nearby, which these lack, and six are in a glass of another composition.", "known_errors": "Cells scatter by a median 0.14 eV, and in 10 trials another seed's first search moved the stablest energy by a mean of 0.15 eV (each about 6% of a typical one), and at worst by 0.65 eV. In cells four times as large, 9 energies at charge +1 moved by a mean of 0.02 eV (about 1%), 16 at +2 by 0.10 eV (2%), and 10 at higher charges by 0.25 eV (5%), and at worst by 0.53 eV. About a tenth of charged sites have a potential that is centred away from the guest, and can be further off. VASP's r²SCAN, at the same structures, differed from 21 energies of solution by a mean of 0.04 eV (1.5%). A search twice as hard found a site over 0.1 eV lower for 16 of 81 charges, and ended that much higher for 3. Real films have rarer and deeper sites, and other defects, than a few small cells do, and their density may differ.", "film_alone": {"atoms_in_a_cell": {"In": 42, "O": 63}, "density_g_per_cm3": 7.14, "r²SCAN_permittivity_at_Γ_as_a_median_of_three_cells": {"static": 15.25, "optical": 4.4}, "gap_at_Γ_eV": {"r²SCAN": 1.19, "r²SCAN+rVV10": 1.15, "PBEsol": 0.63, "HSE06": 2.13, "DD-PBE0": 2.67}}, "definitions": "An energy of solution is that of moving one atom from its own crystal (tetragonal In, relaxed in each semilocal method on a dense mesh), or from the vacuum, to the lowest site found in a cell. Any electrons go to or from the middle of that method's gap. A real contact sets another Fermi level, and each eV higher adds the charge × 1 eV, so a negative energy needn't mean that the metal dissolves. A charge is the whole cell's, and needn't be the guest's oxidation state. Its images are corrected by Kumagai and Oba's scheme. Charges from 0 to +3 were tried. A learned potential relaxed over 100 starts in a cell, in its voids and its bonds, and at each charge r²SCAN relaxed the lowest few and some others. In cell 1 r²SCAN also started from low sites found there for Ni, Y and Ga. The guest replaces no atom, so a slow reaction with the film could end lower. A charge has values only if r²SCAN leaves no loose electron, hole or spin in the film in at least half of the cells, though the film's own bonds may take up or give a pair of electrons. A level under 0 or over the gap lies in a band. Two of the film's atoms count as bonded up to 0.33 Å over their covalent radii's sum, unless both are Si, Ge, B or P and they share two or more N, O or C neighbours. A bond is listed as broken or made only if their distance also changes by over 0.5 Å, and a metal's contacts with metals, Si or Ge aren't listed.", "stablest_charge_at_mid-gap": {"r²SCAN": "+3", "r²SCAN+rVV10": "+3", "PBEsol": "+3", "HSE06": "+3", "DD-PBE0": "+3"}, "its_mean_energy_of_solution_eV": {"from_its_crystal": {"r²SCAN": -2.42, "r²SCAN+rVV10": -2.69, "PBEsol": -2.55}, "from_the_free_atom": {"r²SCAN": -4.81, "r²SCAN+rVV10": -5.33, "PBEsol": -5.27, "HSE06": -5.36, "DD-PBE0": -5.32}}, "references'_moments_μB": {"the_free_atom": 1.0}, "methods_agree_on": {"the_sign_from_its_crystal": true, "the_sign_from_the_free_atom": true}, "by_charge": {"+3": {"mean_from_its_crystal_eV": {"r²SCAN": -2.42, "r²SCAN+rVV10": -2.69, "PBEsol": -2.55}, "mean_from_the_free_atom_eV": {"r²SCAN": -4.81, "r²SCAN+rVV10": -5.33, "PBEsol": -5.27, "HSE06": -5.36, "DD-PBE0": -5.32}, "r²SCAN_lowest_sites": {"cell 1": {"from_its_crystal_eV": -2.42, "charge_correction_in_that_eV": 0.77, "film's_bonds_changed": {"broken": {"In–O": 16}, "made": {"In–O": 14}}, "neighbours_Å": "O 2.16, O 2.23, O 2.24, O 2.24, O 2.29, O 2.44, O 2.60", "guest's_Bader_charge_e": 1.97, "cell's_moment_μB": 0, "atoms_within_3.6_Å_of_the_guest_xyz": "O -0.57 -1.07 1.79; O 1.64 -0.73 -1.33; O 1.85 -0.05 1.25; O -1.00 -1.53 -1.31; O -1.31 1.18 -1.46; O -1.33 1.59 1.29; O 1.38 2.15 -0.47; In -0.61 3.02 -0.07; In 1.26 -1.17 2.91; In 0.76 -2.20 -2.55; In -2.41 -0.23 2.49; In 3.20 -1.39 0.04; In 2.68 1.04 -2.01; In -2.50 -0.43 -2.45; In -2.04 -2.90 -0.19; In 2.80 1.77 1.36"}}}}, "charges_with_no_value": {"0": "In r²SCAN an electron lies in the film, away from the guest, in most or all of the cells.", "+1": "In r²SCAN an electron lies in the film, away from the guest, in most or all of the cells.", "+2": "In r²SCAN an electron lies in the film, away from the guest, in most or all of the cells."}, "run_times": ["the guest's starting places, by geometry alone: 6 s on 4 vCPUs (AMD EPYC).", "relaxations with a learned potential, and not DFT, 8 runs (106 atoms): 6 to 18 s each on one shared H100.", "relaxations at each charge, in r²SCAN at the searches' cutoff, in our DFT code (106 atoms): 1,227 s on 8 vCPUs (Intel Xeon).", "relaxations at each charge, in r²SCAN at the searches' cutoff, in our DFT code (106 atoms): 83 s on 4 vCPUs (AMD EPYC).", "relaxations of the film with the guest taken out, in r²SCAN at the searches' cutoff, in our DFT code, 2 runs (105 atoms): 267 to 393 s each on 4 vCPUs (AMD EPYC, Intel Xeon).", "single points in r²SCAN, with the search for lower states, in our DFT code, 2 runs (105 atoms): 54 to 67 s each on 8 vCPUs (AMD EPYC 9755).", "single points in r²SCAN, then r²SCAN+rVV10, then PBEsol, with the search for lower states, in our DFT code, 2 runs (105 to 106 atoms): 115 to 172 s each on 8 vCPUs (AMD EPYC, AMD EPYC 9755).", "single points in HSE06, then DD-PBE0, with the search for lower states, in our DFT code (105 atoms): 24 s on one H200.", "single points in HSE06, then DD-PBE0, with the search for lower states, in our DFT code (106 atoms): 31 s on one H100.", "the free atom in r²SCAN, in our DFT code (1 atoms): 252 s on 8 vCPUs (AMD EPYC).", "the free atom in r²SCAN+rVV10, in our DFT code (1 atoms): 210 s on 8 vCPUs (AMD EPYC).", "the free atom in PBEsol, in our DFT code (1 atoms): 164 s on 8 vCPUs (AMD EPYC).", "the free atom in HSE06, in our DFT code (1 atoms): 143 s on 8 vCPUs (AMD EPYC).", "the free atom in DD-PBE0, in our DFT code (1 atoms): 913 s on 8 vCPUs (Intel Xeon).", "the guest's own crystal, relaxed in r²SCAN, in our DFT code (1 atoms): 46 s on 8 vCPUs (AMD EPYC).", "the guest's own crystal, relaxed in r²SCAN+rVV10, in our DFT code (1 atoms): 32 s on 8 vCPUs (AMD EPYC).", "the guest's own crystal, relaxed in PBEsol, in our DFT code (1 atoms): 26 s on 8 vCPUs (AMD EPYC)."]}